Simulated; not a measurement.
{"formula": "WO2", "space_group": "P4_2/mnm", "property": "phonon-limited electrical resistivity", "method": {"name": "An attempt at harmonic phonons and their coupling to the electrons by linear response in r²SCAN, without spin–orbit coupling", "program": "dft", "known_error": "In our tests, several metals that have been made had an imaginary phonon in PBEsol, and of the 48 that didn't, three had one in r²SCAN."}, "caution": "The crystal's structure or ground state is in some doubt; see the notes after the results.", "structure": {"cell": {"a": 4.965, "c": 2.676}, "sites": [["W", "2a", 0, 0, 0], ["O", "4f", 0.2798, 0.2798, 0]], "relaxed_in": "r²SCAN", "starting_structure": "a calculated one from the Materials Project"}, "values": {"resistivity_300K_microohm_cm": null}, "ground_state": {"method": "r²SCAN", "program": "dft", "energy_above_hull_meV_per_atom": 88, "magnetic_order": "none"}, "notes_on_the_results": {"notes": ["No value is given. In r²SCAN it has an imaginary harmonic phonon, of 29.0i meV at q = (0, 0, 0.5) in the reciprocal axes of the cell that is given. The crystal may distort, or be held by its atoms' own motion, or the functional may be wrong. Over the two modes of that frequency, W has 69% of the atoms' mean square displacement and O 31%. That displacement is 69% along c and 31% in the plane of a and b. Of the mean square motion between W and its nearest neighbours (O), 11% is along the bonds and the rest across them. The run stops at the first phonon past about 2.5i meV, so any that it hadn't reached may be more strongly imaginary. There were 2 runs, in which the phonons' mesh, the k-points and the Fermi surface's mesh stood for supercells of the following widths. At 13, 27 and 80 Å, some phonons came out imaginary between the calculated wavevectors. At 15, 30 and 99 Å, a calculated phonon was imaginary, at 29.0i meV. Spin–orbit coupling is left out, which may matter with W.", "The remaining notes are on the crystal's structure and ground state.", "The crystal's relaxation moved far from the starting structure.", "The crystal lies 88 meV per atom above another structure of this formula, one from the Materials Project in space group Pnma."]}, "run_times": {"this_property": ["r²SCAN single point, 2 runs (6 atoms): 4 s (160 k-points) and 8 s (1,274 k-points) on 4 vCPUs (AMD EPYC).", "r²SCAN relaxation (6 atoms, 576 k-points, 5 steps): 9 s on 4 vCPUs (AMD EPYC).", "r²SCAN relaxation (6 atoms, 1,274 k-points, 5 steps): 7 s on 16 vCPUs (AMD EPYC).", "r²SCAN DFPT electron–phonon coupling with its ground state, Boltzmann resistivity and Eliashberg equations, stopped early after an imaginary phonon, 2 runs (6 atoms): 12 min (432 k-points, 54-point q-mesh) and 33 min (360 k-points, 45-point q-mesh) on 60 vCPUs (Intel Xeon).", "Together these used 45 vCPU-hours."]}}